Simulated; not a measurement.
{"formula": "La2Zr2O7", "space_group": "Cmc2_1", "property": "thermal expansion", "method": {"name": "harmonic phonons by finite displacements in r²SCAN", "program": "Our DFT code for the forces and phonopy 4.13 for the interpolation, with our own scripts for the force constants and sums", "known_error": "In our tests of r²SCAN, 11 of 136 crystals with a measured structure had an imaginary mode, and in 7 crystals whose lowest mode was at 20i to 73i cm⁻¹, VASP's lay within 9 cm⁻¹ of it."}, "notes": ["Wavevectors q are in the reciprocal axes of the conventional cell.", "The remaining notes are on the crystal's structure and ground state.", "The gap in r²SCAN is typically 20 to 30% too narrow, by our tests."], "structure": {"cell": {"a": 4.087, "b": 27.558, "c": 5.79}, "sites": [["La", "4a", 0, 0.0566, 0], ["La", "4a", 0, 0.2161, 0.4416], ["Zr", "4a", 0, 0.3423, 0.4534], ["Zr", "4a", 0, 0.4461, 0.9679], ["O", "4a", 0, 0.0415, 0.4389], ["O", "4a", 0, 0.1483, 0.9399], ["O", "4a", 0, 0.2849, 0.6849], ["O", "4a", 0, 0.2898, 0.195], ["O", "4a", 0, 0.3901, 0.7405], ["O", "4a", 0, 0.4114, 0.2746], ["O", "4a", 0, 0.4861, 0.6374]], "relaxed_in": "r²SCAN", "starting_structure": "a guess, made by putting other elements into another crystal's structure, and relaxing or resizing it with learned potentials"}, "values": {"mean_linear_expansion_at_300_K_1e-6_per_K": null}, "ground_state": {"method": "r²SCAN", "program": "our DFT code", "energy_above_hull_meV_per_atom": 70, "magnetic_order": "none"}, "notes_on_the_results": {"notes": ["No expansion was calculated, since the quasi-harmonic approximation needs every phonon to be real.", "There are imaginary modes at 6 of the 12 wavevectors that were calculated. The lowest calculated mode is 102i cm⁻¹ at q = (1/2, 1/2, 0). It has 87% of its kinetic energy on O and 11% on La. O moves furthest. So the crystal would distort at 0 K, unless zero-point motion prevents it. Heat can make such a structure stable, which harmonic phonons can't show.", "The remaining notes are on the crystal's structure and ground state.", "The crystal lies 70 meV per atom above another structure of this formula, a measured one (COD 2002248) in space group Fd-3m."]}, "run_times": {"this_property": ["Our DFT code, r²SCAN single point (22 atoms, 48 k-points): 22 s on 4 vCPUs (AMD EPYC).", "Our DFT code, r²SCAN single point, 327 runs: from 9 s (22 atoms, 48 k-points) to 2.4 min (132 atoms, 8 k-points) on 16 vCPUs, summing to 4.0 h.", "Our DFT code, r²SCAN DFPT permittivity and Born charges with their ground state (22 atoms, 40 k-points, further k-points of its own for the field's response): 18 s on 16 vCPUs (AMD EPYC).", "phonopy, phonon spectrum and thermal properties from given force constants (22 atoms): 10 s on 4 vCPUs (AMD EPYC).", "phonopy, phonon density of states from given force constants (22 atoms): 5 s on 4 vCPUs (AMD EPYC).", "Together these used 65 vCPU-hours."]}}